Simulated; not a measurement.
{"formula": "Ga2SbP", "space_group": "I-42d", "property": "self-trapping of a carrier as a small polaron", "of": {"carrier": "electron"}, "method": {"name": "r²SCAN supercell at one k-point, searched from several distortions in PBEsol, with the carrier's self-interaction avoided by taking its energy from an orbital of the distorted, neutral cell and its forces from a run with a twentieth of it", "program": "VASP 6.6.1, with our DFT code for the permittivities", "known_error": "In 34 cases in oxides and halides, of which only three were free holes, it agreed with measurement on whether a carrier traps itself."}, "notes": ["A starting distortion around a single atom was calculated for Ga, and for no other element.", "The values leave out spin–orbit coupling.", "The remaining notes are on the crystal's structure and ground state.", "The gap in r²SCAN is typically 20 to 30% too narrow, by our tests.", "With spin–orbit coupling a gap in r²SCAN is usually too narrow, so it needn't be nearer the real one than the gap without."], "structure": {"cell": {"a": 5.795, "c": 11.494}, "sites": [["Ga", "8d", 0.2872, 0.25, 0.125], ["Sb", "4a", 0, 0, 0], ["P", "4b", 0, 0, 0.5]], "relaxed_in": "r²SCAN", "starting_structure": "a calculated one from the Alexandria database"}, "values": {"trapping_energy_eV": 0.0}, "ground_state": {"method": "r²SCAN", "program": "our DFT code", "energy_above_hull_meV_per_atom": 37, "magnetic_order": "none"}, "notes_on_the_results": {"notes": ["The supercell has 48 atoms, and its images lie 10.8 Å apart. In that cell, at one mean-value k-point, away from Γ, VASP relaxed two starting distortions with PBEsol, in which none bound the electron, and then the likeliest of them with r²SCAN. In r²SCAN, at that k-point, the undistorted cell's lowest empty orbital is 65% on Ga, 22% on Sb and 14% on P, counting only what lies within spheres about the atoms, which would miss much of it if it is s-like.", "No self-trapped electron was found. From the likeliest starting structure it spread too far to count as localised in both functionals, even when the forces that it exerts on the atoms were artificially increased. So the trapping energy is given as 0. A large polaron, wider than the cell, isn't ruled out."]}, "run_times": {"this_property": ["Our DFT code, r²SCAN single point (8 atoms, 75 k-points): 10 s on 4 vCPUs (Intel Xeon Platinum 8259CL).", "Our DFT code, r²SCAN DFPT Γ-point phonons, permittivity and Born charges with their ground state (8 atoms, 147 k-points, 9×9×9 k-mesh for the density and further k-points of its own for the field's response): 66 s on 16 vCPUs (AMD EPYC)."]}}